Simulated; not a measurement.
{"film": "amorphous SiO₂", "guest": "Sb", "method": "Plane-wave PAW DFT in our DFT code, at Γ, in fixed periodic cells with one added atom of the guest. Many starts were proposed by a learned potential, and r²SCAN found every structure here, with a cutoff of 330 eV, coarse grids and a held total spin. Energies are single points at those structures, with a free spin and the program's search for lower electronic states, in r²SCAN, r²SCAN+rVV10 and PBEsol at 570 eV, and in HSE06 and DD-PBE0 at 510 eV. (The cutoffs are smooth, and the program's warnings quote their upper ends, 10% higher.) Another method may prefer another site, spin or path than r²SCAN's. DD-PBE0 is PBE0 with 1/ε∞ of exact exchange, here 0.47. A full shell with a wide gap was tested for a magnetic state only in r²SCAN. There is no spin–orbit coupling, and no thermal or zero-point term. A cell's highest filled and lowest empty Kohn–Sham levels are given where they lie at the guest, shifted for its images, which can put them outside the gap.", "cells": "The film is modelled by 6 periodic cells, with no surface, which were chosen from 12 for a low energy, a wide gap and few dangling bonds. First the learned potential PET-MAD-S 1.6 quenched them from the melt at a median rate of about 80 K/ps, with springs to keep hot anions from pairing. r²SCAN, in an earlier build of our DFT code, then aged each by keeping whichever of over 100 local disturbances lowered it, and r²SCAN+rVV10 relaxed it to zero stress. This record uses 4 of them.", "check_against_measurements": "We found no measured energy of solution or charge level to check these against. Ten ions' bonds in silica, two silicate glasses and As₂Se₃ were a mean of 3.7% from those in X-ray absorption, and mostly too long, which missed our mark of 3%. The measured ions have compensating charges nearby, which these lack, and six are in a glass of another composition.", "known_errors": "Cells scatter by a median 0.14 eV, and in 10 trials another seed's first search moved the stablest energy by a mean of 0.15 eV (each about 6% of a typical one), and at worst by 0.65 eV. In cells four times as large, 9 energies at charge +1 moved by a mean of 0.02 eV (about 1%), 16 at +2 by 0.10 eV (2%), and 10 at higher charges by 0.25 eV (5%), and at worst by 0.53 eV. About a tenth of charged sites have a potential that is centred away from the guest, and can be further off. VASP's r²SCAN, at the same structures, differed from 21 energies of solution by a mean of 0.04 eV (1.5%). A search twice as hard found a site over 0.1 eV lower for 16 of 81 charges, and ended that much higher for 3. Real films have rarer and deeper sites, and other defects, than a few small cells do, and their density may differ.", "film_alone": {"atoms_in_a_cell": {"O": 72, "Si": 36}, "density_g_per_cm3": 2.24, "r²SCAN_permittivity_at_Γ_as_a_median_of_three_cells": {"static": 3.82, "optical": 2.14}, "gap_at_Γ_eV": {"r²SCAN": 6.39, "r²SCAN+rVV10": 6.27, "PBEsol": 5.66, "HSE06": 7.5, "DD-PBE0": 10.58}}, "definitions": "An energy of solution is that of moving one atom from its own crystal (rhombohedral Sb, relaxed in each semilocal method on a dense mesh), or from the vacuum, to the lowest site found in a cell. Any electrons go to or from the middle of that method's gap. A real contact sets another Fermi level, and each eV higher adds the charge × 1 eV, so a negative energy needn't mean that the metal dissolves. A charge is the whole cell's, and needn't be the guest's oxidation state. Its images are corrected by Kumagai and Oba's scheme. Charges from −1 to +3 were tried. A learned potential relaxed over 100 starts in a cell, in its voids and its bonds, and at each charge r²SCAN relaxed the lowest few and some others. The guest replaces no atom, so a slow reaction with the film could end lower. A charge has values only if r²SCAN leaves no loose electron, hole or spin in the film in at least half of the cells, though the film's own bonds may take up or give a pair of electrons. A level under 0 or over the gap lies in a band. Two of the film's atoms count as bonded up to 0.33 Å over their covalent radii's sum, unless both are Si, Ge, B or P and they share two or more N, O or C neighbours. A bond is listed as broken or made only if their distance also changes by over 0.5 Å, and a metal's contacts with metals, Si or Ge aren't listed.", "stablest_charge_at_mid-gap": {"r²SCAN": "0", "r²SCAN+rVV10": "0", "PBEsol": "0", "HSE06": "0", "DD-PBE0": "+1"}, "its_mean_energy_of_solution_eV": {"from_its_crystal": {"r²SCAN": 2.54, "r²SCAN+rVV10": 2.44, "PBEsol": 2.94}, "from_the_free_atom": {"r²SCAN": 0.0, "r²SCAN+rVV10": -0.35, "PBEsol": -0.16, "HSE06": 0.2, "DD-PBE0": 0.16}}, "references'_moments_μB": {"the_free_atom": 3.0}, "mean_charge_levels_over_the_valence_edge_eV": {"r²SCAN": {"+3/+2": 0.54, "+2/+1": 1.4, "+1/0": 2.7, "0/−1": 5.09}, "r²SCAN+rVV10": {"+3/+2": 0.54, "+2/+1": 1.43, "+1/0": 2.71, "0/−1": 5.05}, "PBEsol": {"+3/+2": 0.5, "+2/+1": 1.32, "+1/0": 2.57, "0/−1": 4.38}, "HSE06": {"+3/+2": 1.39, "+2/+1": 2.21, "+1/0": 3.56, "0/−1": 5.98}, "DD-PBE0": {"+3/+2": 3.09, "+2/+1": 3.95, "+1/0": 5.42, "0/−1": 8.05}}, "methods_agree_on": {"the_stablest_charge": false, "the_sign_from_its_crystal": true, "the_sign_from_the_free_atom": false}, "by_charge": {"−1": {"mean_from_its_crystal_eV": {"r²SCAN": 4.43, "r²SCAN+rVV10": 4.36, "PBEsol": 4.49}, "mean_from_the_free_atom_eV": {"r²SCAN": 1.89, "r²SCAN+rVV10": 1.56, "PBEsol": 1.39, "HSE06": 2.43, "DD-PBE0": 3.05}, "r²SCAN_lowest_sites": {"cell 1": {"from_its_crystal_eV": 4.62, "charge_correction_in_that_eV": 0.46, "film's_bonds_changed": {"broken": {"Si–O": 1}}, "neighbours_Å": "O 2.09, Si 2.47", "guest's_Bader_charge_e": 0.19, "cell's_moment_μB": 0, "highest_filled_level": {"over_the_film's_valence_edge_eV": 5.61, "share_on_the_guest": 0.67}, "atoms_within_3.6_Å_of_the_guest_xyz": "O -1.21 1.45 0.91; Si -1.84 -1.64 -0.18; Si -1.61 2.63 -0.06; O -0.88 -2.91 -0.51; O 1.94 2.55 0.64; O -2.36 2.21 -1.42; O -0.31 3.52 -0.51; O -2.73 -2.00 1.17"}, "cell 2": {"from_its_crystal_eV": 4.51, "charge_correction_in_that_eV": 0.42, "film's_bonds_changed": {"broken": {"Si–O": 1}}, "neighbours_Å": "O 2.08, Si 2.48", "guest's_Bader_charge_e": 0.23, "cell's_moment_μB": 0, "highest_filled_level": {"over_the_film's_valence_edge_eV": 5.3, "share_on_the_guest": 0.61}, "atoms_within_3.6_Å_of_the_guest_xyz": "O 0.29 -0.25 -2.05; Si -2.28 0.78 -0.59; O 2.60 -1.50 0.55; O 0.33 0.08 3.09; Si 1.01 -1.54 -2.62; Si 1.65 -2.79 0.12; O 1.18 -2.69 -1.44; O -2.30 2.44 -0.77; O -3.38 0.47 0.61; O 3.29 1.11 0.24; O -0.62 2.95 1.80; O -2.90 0.15 -1.98"}, "cell 3": {"from_its_crystal_eV": 4.29, "charge_correction_in_that_eV": 0.44, "film's_bonds_changed": {"broken": {"Si–O": 1}}, "neighbours_Å": "O 2.08, Si 2.47", "guest's_Bader_charge_e": 0.22, "cell's_moment_μB": 0, "highest_filled_level": {"over_the_film's_valence_edge_eV": 5.6, "share_on_the_guest": 0.66}, "atoms_within_3.6_Å_of_the_guest_xyz": "O -1.62 -1.01 0.84; Si -1.71 1.34 -1.18; Si -2.60 -0.39 1.91; O -0.94 2.41 -2.16; O -1.82 0.70 2.85; O -2.71 0.49 -2.22"}, "cell 4": {"from_its_crystal_eV": 4.32, "charge_correction_in_that_eV": 0.46, "film's_bonds_changed": {"broken": {"Si–O": 1}}, "neighbours_Å": "O 2.10, Si 2.47", "guest's_Bader_charge_e": 0.17, "cell's_moment_μB": 0, "highest_filled_level": {"over_the_film's_valence_edge_eV": 5.55, "share_on_the_guest": 0.68}, "atoms_within_3.6_Å_of_the_guest_xyz": "O -1.08 1.79 -0.26; Si 1.21 1.00 -1.91; Si -0.66 3.12 0.49; O 1.91 -2.60 0.92; O 0.23 1.00 -3.23; O 2.67 0.28 -2.22; O 1.39 1.61 2.90"}}}, "0": {"mean_from_its_crystal_eV": {"r²SCAN": 2.54, "r²SCAN+rVV10": 2.44, "PBEsol": 2.94}, "mean_from_the_free_atom_eV": {"r²SCAN": 0.0, "r²SCAN+rVV10": -0.35, "PBEsol": -0.16, "HSE06": 0.2, "DD-PBE0": 0.29}, "r²SCAN_lowest_sites": {"cell 1": {"from_its_crystal_eV": 2.76, "film's_bonds_changed": {"broken": {"Si–O": 1}}, "neighbours_Å": "O 2.01, Si 2.55", "guest's_Bader_charge_e": 0.72, "cell's_moment_μB": 1.0, "guest's_Hirshfeld_moment_μB": 0.77, "highest_filled_level": {"over_the_film's_valence_edge_eV": 2.98, "share_on_the_guest": 0.68}, "lowest_empty_level": {"over_the_film's_valence_edge_eV": 4.68, "share_on_the_guest": 0.67}, "atoms_within_3.6_Å_of_the_guest_xyz": "O -1.80 -0.85 -0.25; Si -1.36 2.03 -0.75; O 1.97 2.10 0.05; Si -2.03 -2.40 -0.55; O -0.58 -3.05 -0.91; O -0.23 3.14 -1.16; O 0.36 -0.05 3.35; O -2.20 1.62 -2.06; O -1.44 -1.77 2.70"}, "cell 2": {"from_its_crystal_eV": 2.44, "film's_bonds_changed": "none", "neighbours_Å": "none (the nearest is O at 3.58)", "guest's_Bader_charge_e": 0.09, "cell's_moment_μB": 3.0, "guest's_Hirshfeld_moment_μB": 2.6, "highest_filled_level": {"over_the_film's_valence_edge_eV": 2.73, "share_on_the_guest": 0.82}, "lowest_empty_level": {"over_the_film's_valence_edge_eV": 5.12, "share_on_the_guest": 0.77}, "atoms_within_3.6_Å_of_the_guest_xyz": "O -1.36 3.30 -0.29"}, "cell 3": {"from_its_crystal_eV": 2.52, "film's_bonds_changed": {"broken": {"Si–O": 1}}, "neighbours_Å": "O 1.99, Si 2.57", "guest's_Bader_charge_e": 0.78, "cell's_moment_μB": 1.0, "guest's_Hirshfeld_moment_μB": 0.78, "highest_filled_level": {"over_the_film's_valence_edge_eV": 2.67, "share_on_the_guest": 0.71}, "lowest_empty_level": {"over_the_film's_valence_edge_eV": 4.43, "share_on_the_guest": 0.68}, "atoms_within_3.6_Å_of_the_guest_xyz": "O -1.11 -0.35 1.62; Si -1.89 1.43 -1.00; Si -2.57 -0.99 1.76; O -2.26 2.60 0.08; O 0.89 1.33 -3.07; O -3.09 -1.59 0.33; O -1.35 2.29 -2.28; O 0.03 -3.32 -1.25; O 2.14 -1.02 -2.66; O -3.20 0.65 -1.51"}, "cell 4": {"from_its_crystal_eV": 2.44, "film's_bonds_changed": "none", "neighbours_Å": "none (the nearest is O at 3.66)", "guest's_Bader_charge_e": 0.08, "cell's_moment_μB": 3.0, "guest's_Hirshfeld_moment_μB": 2.69, "highest_filled_level": {"over_the_film's_valence_edge_eV": 2.79, "share_on_the_guest": 0.85}, "lowest_empty_level": {"over_the_film's_valence_edge_eV": 5.29, "share_on_the_guest": 0.82}}}}, "+1": {"mean_from_its_crystal_eV": {"r²SCAN": 3.04, "r²SCAN+rVV10": 2.86, "PBEsol": 3.2}, "mean_from_the_free_atom_eV": {"r²SCAN": 0.5, "r²SCAN+rVV10": 0.07, "PBEsol": 0.1, "HSE06": 0.39, "DD-PBE0": 0.16}, "r²SCAN_lowest_sites": {"cell 1": {"from_its_crystal_eV": 3.12, "charge_correction_in_that_eV": 0.42, "film's_bonds_changed": "none", "neighbours_Å": "O 2.41", "guest's_Bader_charge_e": 0.83, "cell's_moment_μB": 2.0, "guest's_Hirshfeld_moment_μB": 1.7, "highest_filled_level": {"over_the_film's_valence_edge_eV": 1.01, "share_on_the_guest": 0.78}, "lowest_empty_level": {"over_the_film's_valence_edge_eV": 3.13, "share_on_the_guest": 0.76}, "atoms_within_3.6_Å_of_the_guest_xyz": "O -2.41 -0.05 0.04; O 2.66 0.47 -0.28; O -1.92 -0.43 2.50; O -2.05 -2.23 -1.24; O 0.22 3.27 0.26; Si -2.94 -0.91 -1.30; O 2.72 -0.06 2.19; Si -3.16 -0.03 1.55; Si 3.23 1.08 1.16"}, "cell 2": {"from_its_crystal_eV": 2.99, "charge_correction_in_that_eV": 0.39, "film's_bonds_changed": {"broken": {"Si–O": 1}}, "neighbours_Å": "O 1.93, O 2.30, Si 2.69", "guest's_Bader_charge_e": 1.31, "cell's_moment_μB": 0, "highest_filled_level": {"over_the_film's_valence_edge_eV": 0.63, "share_on_the_guest": 0.39}, "lowest_empty_level": {"over_the_film's_valence_edge_eV": 3.35, "share_on_the_guest": 0.54}, "atoms_within_3.6_Å_of_the_guest_xyz": "O -0.91 -0.54 -1.62; O 1.82 0.31 -1.36; Si -1.69 2.05 -0.37; O -1.18 -2.13 1.70; O 1.06 0.02 2.89; O 1.85 2.68 -0.31; Si -1.18 -1.92 -2.41; Si 2.10 1.92 -1.70; O 2.33 -2.22 -1.07; O -2.99 1.29 -0.94; Si 3.09 -0.83 -1.34; O 1.42 -2.44 2.17; O -2.13 2.64 1.09"}, "cell 3": {"from_its_crystal_eV": 3.02, "charge_correction_in_that_eV": 0.4, "film's_bonds_changed": "none", "neighbours_Å": "O 2.38, O 2.43", "guest's_Bader_charge_e": 0.83, "cell's_moment_μB": 2.0, "guest's_Hirshfeld_moment_μB": 1.69, "highest_filled_level": {"over_the_film's_valence_edge_eV": 1.04, "share_on_the_guest": 0.77}, "lowest_empty_level": {"over_the_film's_valence_edge_eV": 3.08, "share_on_the_guest": 0.77}, "atoms_within_3.6_Å_of_the_guest_xyz": "O -2.25 -0.02 -0.77; O 2.13 0.27 1.14; O 0.87 2.25 2.11; Si 1.85 1.07 2.56; Si 3.28 -0.69 0.45; O 3.19 -0.30 -1.11; Si -2.61 1.14 -1.95; O -1.35 1.47 -2.87; Si -3.40 -0.91 0.05"}, "cell 4": {"from_its_crystal_eV": 3.03, "charge_correction_in_that_eV": 0.4, "film's_bonds_changed": "none", "neighbours_Å": "O 2.23", "guest's_Bader_charge_e": 0.84, "cell's_moment_μB": 2.0, "guest's_Hirshfeld_moment_μB": 1.69, "highest_filled_level": {"over_the_film's_valence_edge_eV": 0.83, "share_on_the_guest": 0.77}, "lowest_empty_level": {"over_the_film's_valence_edge_eV": 2.94, "share_on_the_guest": 0.78}, "atoms_within_3.6_Å_of_the_guest_xyz": "O -2.18 0.37 -0.25; O 3.07 0.24 -0.06; Si -2.72 1.93 0.10; O 2.48 -1.53 1.65; O -2.09 2.16 1.55; Si -3.31 -0.69 -0.89; O -2.47 -1.71 -1.80"}}}, "+2": {"mean_from_its_crystal_eV": {"r²SCAN": 4.83, "r²SCAN+rVV10": 4.56, "PBEsol": 4.71}, "mean_from_the_free_atom_eV": {"r²SCAN": 2.29, "r²SCAN+rVV10": 1.77, "PBEsol": 1.61, "HSE06": 1.93, "DD-PBE0": 1.49}, "r²SCAN_lowest_sites": {"cell 1": {"from_its_crystal_eV": 4.82, "charge_correction_in_that_eV": 1.53, "film's_bonds_changed": "none", "neighbours_Å": "O 2.20, O 2.27, O 2.58", "guest's_Bader_charge_e": 1.48, "cell's_moment_μB": 1.0, "guest's_Hirshfeld_moment_μB": 0.76, "highest_filled_level": {"over_the_film's_valence_edge_eV": -0.22, "share_on_the_guest": 0.68}, "lowest_empty_level": {"over_the_film's_valence_edge_eV": 1.63, "share_on_the_guest": 0.68}, "atoms_within_3.6_Å_of_the_guest_xyz": "O 1.43 -1.41 -0.90; O -0.10 -1.52 1.68; O 1.63 1.56 -1.26; O -1.39 0.43 2.53; O -2.59 1.27 -0.85; O 3.03 0.07 0.36; Si 2.82 -1.49 0.10; Si -1.49 -1.17 2.61; Si 3.01 1.57 -0.31; Si 0.89 -2.72 -1.87; O -1.96 2.59 1.27; O -0.42 -3.29 -1.17; O -0.13 1.57 -3.18; O 2.26 -2.42 1.29"}, "cell 2": {"from_its_crystal_eV": 4.8, "charge_correction_in_that_eV": 1.56, "film's_bonds_changed": {"broken": {"Si–O": 1}, "made": {"Si–O": 1}}, "neighbours_Å": "O 1.97, O 2.40", "guest's_Bader_charge_e": 1.47, "cell's_moment_μB": 1.0, "guest's_Hirshfeld_moment_μB": 0.72, "highest_filled_level": {"over_the_film's_valence_edge_eV": 0.99, "share_on_the_guest": 0.63}, "lowest_empty_level": {"over_the_film's_valence_edge_eV": 2.5, "share_on_the_guest": 0.57}, "atoms_within_3.6_Å_of_the_guest_xyz": "O 0.52 -1.37 1.30; O 0.52 -1.75 -1.57; O 0.21 2.51 0.90; O 2.43 -0.01 -1.53; Si 1.51 -0.82 -2.58; O 1.90 1.06 2.24; O -2.29 -2.13 -0.09; O -2.83 0.23 1.73; O 0.43 0.10 -3.30; Si 0.23 -1.95 2.77; Si 0.90 2.34 2.40; Si 0.84 -3.31 -1.07"}, "cell 3": {"from_its_crystal_eV": 4.94, "charge_correction_in_that_eV": 1.59, "film's_bonds_changed": "none", "neighbours_Å": "O 2.11, O 2.13", "guest's_Bader_charge_e": 1.49, "cell's_moment_μB": 1.0, "guest's_Hirshfeld_moment_μB": 0.76, "highest_filled_level": {"over_the_film's_valence_edge_eV": -0.42, "share_on_the_guest": 0.68}, "lowest_empty_level": {"over_the_film's_valence_edge_eV": 1.49, "share_on_the_guest": 0.69}, "atoms_within_3.6_Å_of_the_guest_xyz": "O -0.33 -1.36 -1.59; O 1.48 -1.36 0.72; O -2.60 -1.55 -0.38; O 3.12 0.75 0.51; O 1.83 -0.25 -2.69; O -0.63 -2.72 1.73; Si -1.86 -2.18 -1.65; Si 0.95 -2.52 1.94; Si 0.54 -1.14 -3.09; Si 3.17 -0.83 0.74; O -1.88 1.37 -2.45; O -1.77 -0.73 2.83"}, "cell 4": {"from_its_crystal_eV": 4.76, "charge_correction_in_that_eV": 1.57, "film's_bonds_changed": "none", "neighbours_Å": "O 2.15, O 2.26", "guest's_Bader_charge_e": 1.49, "cell's_moment_μB": 1.0, "guest's_Hirshfeld_moment_μB": 0.81, "highest_filled_level": {"over_the_film's_valence_edge_eV": -0.43, "share_on_the_guest": 0.72}, "lowest_empty_level": {"over_the_film's_valence_edge_eV": 1.49, "share_on_the_guest": 0.72}, "atoms_within_3.6_Å_of_the_guest_xyz": "O 1.92 0.48 0.86; O 0.30 1.78 -1.36; O 0.96 -1.61 1.88; O -2.31 1.44 -1.45; O -0.61 -3.04 0.35; Si 2.26 -0.62 2.16; O -3.13 -0.65 -0.27; Si -1.18 2.56 -1.74; O -1.70 -0.58 2.86; Si 2.93 1.72 0.25; O 0.05 2.95 1.84; O 2.82 1.71 -1.34; Si 0.08 -3.06 1.83"}}}, "+3": {"mean_from_its_crystal_eV": {"r²SCAN": 7.49, "r²SCAN+rVV10": 7.15, "PBEsol": 7.05}, "mean_from_the_free_atom_eV": {"r²SCAN": 4.95, "r²SCAN+rVV10": 4.36, "PBEsol": 3.95, "HSE06": 4.29, "DD-PBE0": 3.69}, "r²SCAN_lowest_sites": {"cell 1": {"from_its_crystal_eV": 7.7, "charge_correction_in_that_eV": 3.37, "film's_bonds_changed": {"broken": {"Si–O": 1}, "made": {"Si–O": 1}}, "neighbours_Å": "O 1.88, O 2.20, O 2.30, O 2.47", "guest's_Bader_charge_e": 2.1, "cell's_moment_μB": 0, "lowest_empty_level": {"over_the_film's_valence_edge_eV": 1.29, "share_on_the_guest": 0.58}, "atoms_within_3.6_Å_of_the_guest_xyz": "O 1.15 -0.39 1.43; O 0.72 -1.66 -1.26; O -1.37 -1.84 -0.18; O -1.50 -0.52 1.89; Si -0.69 -2.54 -1.55; O -1.33 2.53 -1.08; Si -2.30 -1.82 1.23; O -2.24 0.31 -2.24; O 2.93 -0.32 -1.27; O -0.34 1.63 2.78; Si 2.24 -1.48 2.02; Si -0.94 0.23 3.24; Si 2.25 -1.57 -2.00"}, "cell 2": {"from_its_crystal_eV": 6.94, "charge_correction_in_that_eV": 3.45, "film's_bonds_changed": {"broken": {"Si–O": 1}, "made": {"Si–O": 1}}, "neighbours_Å": "O 1.92, O 2.22, O 2.33, O 2.58", "guest's_Bader_charge_e": 2.09, "cell's_moment_μB": 0, "lowest_empty_level": {"over_the_film's_valence_edge_eV": 1.18, "share_on_the_guest": 0.55}, "atoms_within_3.6_Å_of_the_guest_xyz": "O 0.16 -1.57 1.08; O 1.60 -0.12 -1.53; O 1.20 1.02 1.72; O -0.20 -1.82 -1.81; O -0.43 2.59 0.57; Si 0.73 -0.90 -2.82; Si 0.22 2.40 2.06; Si -0.38 -2.05 2.54; O -0.26 0.09 -3.55; O -0.65 -0.76 3.44; O -2.89 -2.10 -0.38"}, "cell 3": {"from_its_crystal_eV": 8.08, "charge_correction_in_that_eV": 3.52, "film's_bonds_changed": "none", "neighbours_Å": "O 2.13, O 2.19, O 2.24, O 2.26", "guest's_Bader_charge_e": 2.11, "cell's_moment_μB": 0, "lowest_empty_level": {"over_the_film's_valence_edge_eV": 1.1, "share_on_the_guest": 0.56}, "atoms_within_3.6_Å_of_the_guest_xyz": "O 0.18 -0.94 -1.90; O -0.06 -1.83 1.19; O 2.04 -0.84 0.34; O -1.94 -0.93 -0.70; O -1.20 -0.04 2.37; Si 1.60 -1.96 1.56; Si -1.37 -1.64 -2.09; Si -1.41 -1.65 2.33; Si 1.12 -0.52 -3.36"}, "cell 4": {"from_its_crystal_eV": 7.22, "charge_correction_in_that_eV": 3.2, "film's_bonds_changed": {"broken": {"Si–O": 1}, "made": {"Si–O": 1}}, "neighbours_Å": "O 1.89, O 2.16, O 2.25", "guest's_Bader_charge_e": 2.08, "cell's_moment_μB": 0, "lowest_empty_level": {"over_the_film's_valence_edge_eV": 1.42, "share_on_the_guest": 0.56}, "atoms_within_3.6_Å_of_the_guest_xyz": "O -0.48 -0.91 1.59; O -1.66 -0.86 -1.09; O -0.87 1.72 1.15; O -0.84 1.17 -2.37; Si 0.39 2.36 2.07; O 1.52 2.63 0.97; Si -2.06 0.05 -2.51; O 2.42 -1.93 1.04; Si -0.99 -2.44 1.99; O 0.94 1.14 3.00; O -3.16 1.12 0.22; O 3.36 0.19 -0.09; O 1.79 1.64 -2.38; O 0.78 -3.27 -0.62; Si -2.43 -2.39 -0.68; O -2.04 -2.80 0.81; Si -2.50 2.27 1.14; Si 0.35 2.27 -2.73"}}}}, "run_times": ["the guest's starting places, by geometry alone, 4 runs: 11 to 15 s each on 4 vCPUs (AMD EPYC).", "relaxations with a learned potential, and not DFT, 40 runs (109 atoms): 3 to 32 s each on one shared H100.", "relaxations at each charge, in r²SCAN at the searches' cutoff, in our DFT code, 4 runs (109 atoms): 2,683 to 3,130 s each on 8 vCPUs (AMD EPYC).", "single points in r²SCAN, then r²SCAN+rVV10, then PBEsol, with the search for lower states, in our DFT code, 24 runs (108 to 109 atoms): 39 to 462 s each on 8 vCPUs (AMD EPYC, Intel Xeon).", "single points in HSE06, then DD-PBE0, with the search for lower states, in our DFT code, 24 runs (108 to 109 atoms): 13 to 37 s each on one H200.", "relaxations of the film with the guest taken out, in r²SCAN at the searches' cutoff, in our DFT code, 4 runs (108 atoms): 245 to 426 s each on 4 vCPUs (AMD EPYC).", "the free atom in r²SCAN, in our DFT code (1 atoms): 38 s on 8 vCPUs (AMD EPYC).", "the free atom in r²SCAN+rVV10, in our DFT code (1 atoms): 64 s on 8 vCPUs (AMD EPYC).", "the free atom in PBEsol, in our DFT code (1 atoms): 25 s on 8 vCPUs (AMD EPYC).", "the free atom in HSE06, in our DFT code (1 atoms): 30 s on 8 vCPUs (AMD EPYC).", "the free atom in DD-PBE0, in our DFT code (1 atoms): 51 s on 8 vCPUs (AMD EPYC).", "the guest's own crystal, relaxed in r²SCAN, in our DFT code (2 atoms): 23 s on 8 vCPUs (AMD EPYC).", "the guest's own crystal, relaxed in r²SCAN+rVV10, in our DFT code (2 atoms): 21 s on 8 vCPUs (AMD EPYC).", "the guest's own crystal, relaxed in PBEsol, in our DFT code (2 atoms): 15 s on 8 vCPUs (AMD EPYC)."]}